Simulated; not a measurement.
{"material": "amorphous SiO₂/largely crystalline HfO₂ with an oxide layer of 75% Mo and 25% Ti", "family": "dipole layers between amorphous silica and largely crystalline hafnia", "design": {"dopant": "Mo", "codopant": "Ti", "share": 25}, "added_cations_1e14_per_cm2": {"Mo": 5.44, "Ti": 1.81}, "method": "Learned potentials made this structure. NEP89 quenched the two films, and PET-MAD relaxed them, and then, with every mass set to 25 u, melted the middle of the stack at 5000 K, held it at 3200 K for 4.5 ps, cooled it to 1400 K in 9 ps and then to 100 K, and relaxed it. r²SCAN at 500 eV (PAW, Γ point, dipole correction) then relaxed it for up to 12 steps, towards 0.12 eV/Å. Atoms tagged 0 stayed where the potentials put them, and those tagged 2 moved as one body. The undoped stacks' and crystalline oxides' values were calculated beforehand in the DFT code, with the same PAW files. A threshold shift is the vacuum step of a blank, which is the same stack with a layer of HfO₂, less this stack's.", "check_against_measurements": "This method missed its check: for six elements, differences between mean shifts were 0.32 V off, where 0.25 was allowed and predicting no change gives 0.44. That supports a large change's direction, and not its size. The other quantities are unchecked. No measured shift was compared for Mo. Measured with Ti alone, in other stacks: about +0.25 V for 1 nm of its oxide (Maeng et al., Applied Physics Letters 96, 082905, 2010).", "limits": "There is no silicon channel, gate metal or fixed charge, and the layer was put at the interface by hand. The potentials have no explicit long-range electrostatics. PET-MAD's energies favour large dipoles more than r²SCAN's do, so it probably exaggerates differences between layers. The slab's free faces can set its gap. The melt's height is fixed by an assumed volume for each oxide, which the added thickness mostly repeats.", "note": "This is one small glass. Its step scatters from glass to glass by 0.6 to 1.2 V, depending on the layer, so only the mean of many is a prediction. A state's shares are as the DFT code divides it among the atoms, and another division would give other shares.", "zero_of_the_shifts": "The blank only adds HfO₂ to HfO₂, which should shift nothing, yet its vacuum step lies 0.26 ± 0.05 V from that of the stack with no layer, for an unknown cause. So the zero of these shifts is unsure by about that much, and those from the blank were mostly more negative than the measured ones.", "threshold_shift_of_all_cells_V": {"mean": -0.298, "standard_error": 0.073, "cells": 119, "mean_from_the_stack_with_no_layer": -0.015}, "r2SCAN": {"vacuum_step_hafnia_less_silica_eV": -0.768, "slab_gap_eV": 2.225, "highest_filled_state_shares": {"Si": 0.0, "O": 0.95, "Hf": 0.04, "Mo": 0.0, "Ti": 0.0}, "lowest_empty_state_shares": {"Si": 0.01, "O": 0.37, "Hf": 0.02, "Mo": 0.59, "Ti": 0.01}, "threshold_shift_V": -1.011, "largest_force_left_eV_per_angstrom": 0.076, "dopants": {"Mo": {"effective_coordination_number": 4.19, "oxygen_bond_angstrom": 1.797, "share_of_its_oxygens_on_Si": 0.15, "share_of_its_oxygens_on_Hf": 0.5}, "Ti": {"effective_coordination_number": 4.27, "oxygen_bond_angstrom": 1.862, "share_of_its_oxygens_on_Si": 0.0, "share_of_its_oxygens_on_Hf": 0.5}}, "Si_O_Si_bridges": 46, "oxygens_on_one_Si": 4, "O_O_bonds": 0}, "structure_from_the_learned_potentials": {"cell_angstrom": [10.5, 10.5, 30.0], "elements": "Si O O Si O O O O O O O O O O Si O O O O Si O Si O Si O O O Si O O Si O Si Si O O O O O Si O O Si Si Si Si Si O O O O O O Si Si O O O Si Si Si Si O O O O O O Si Si O O O O O Hf O O Hf Hf O O O Hf Hf O Hf O Hf O O Hf O O O O O O O O O O Hf Hf O Hf O Hf Hf Hf O O Hf O O O O O O O O Hf O O O O O O Hf O O Hf O Hf Hf O Hf O Hf Hf Hf O O O O O Mo O O O Mo O O O Mo O O Mo O O O O O Ti Mo O Ti O O O O Mo O O", "tags": "011000001100101101111111010100100110011011101011111001101100001100000110122221121212221222111222221221211121111121112211121121211222111122212122111111111111111111111111111111", "positions_angstrom": [[5.218, 5.362, 7.792], [3.773, 6.043, 11.355], [8.115, 3.799, 9.103], [4.324, 3.213, 5.903], [1.137, 1.319, 5.719], [6.629, 0.207, 5.922], [0.399, 10.289, 7.873], [4.559, 6.758, 7.233], [2.352, 4.849, 9.567], [3.815, 9.274, 17.38], [2.836, 3.386, 5.261], [2.194, 7.564, 6.449], [0.793, 8.09, 9.725], [7.838, 1.337, 8.039], [1.699, 3.425, 9.103], [9.575, 5.983, 9.826], [4.456, 1.588, 6.032], [9.076, 9.304, 9.634], [6.058, 6.914, 11.625], [10.056, 1.137, 11.442], [5.453, 5.474, 9.383], [4.429, 9.784, 9.179], [3.571, 0.174, 10.168], [6.241, 2.675, 11.731], [0.028, 6.51, 5.301], [9.418, 10.35, 12.147], [10.154, 7.907, 7.454], [0.016, 6.997, 10.674], [5.563, 3.87, 5.027], [4.366, 4.037, 7.326], [2.468, 1.036, 10.923], [4.326, 9.26, 6.081], [7.028, 4.199, 5.729], [9.449, 4.691, 8.871], [9.543, 7.754, 11.709], [3.38, 8.829, 8.445], [7.637, 2.713, 5.937], [5.449, 8.824, 9.954], [7.706, 2.776, 12.416], [1.472, 2.885, 5.998], [5.41, 1.583, 12.581], [7.305, 9.161, 11.705], [5.862, 8.533, 11.482], [0.607, 7.782, 6.131], [2.383, 5.302, 11.13], [0.201, 0.11, 6.252], [8.832, 9.131, 11.268], [5.629, 4.183, 11.666], [0.941, 0.558, 10.83], [9.931, 0.459, 16.352], [4.861, 9.392, 12.451], [1.792, 2.91, 7.589], [9.182, 0.542, 5.94], [5.29, 5.626, 10.99], [7.886, 2.208, 9.387], [9.522, 5.233, 7.35], [6.492, 2.103, 10.226], [2.446, 2.451, 10.147], [10.381, 8.952, 8.686], [7.81, 1.194, 6.437], [5.103, 0.162, 6.473], [3.623, 8.076, 7.02], [0.119, 3.654, 9.312], [9.1, 1.625, 10.256], [5.194, 0.178, 8.081], [0.514, 9.245, 5.417], [6.644, 5.122, 7.024], [0.252, 3.848, 5.525], [9.777, 5.136, 5.763], [4.413, 0.37, 13.007], [2.268, 4.156, 12.312], [8.309, 4.967, 5.041], [7.245, 2.023, 21.211], [5.47, 8.514, 23.148], [5.471, 5.795, 22.964], [1.973, 7.049, 24.545], [1.972, 5.796, 22.964], [5.306, 2.402, 19.489], [8.927, 6.023, 20.813], [5.468, 1.794, 24.537], [7.345, 9.93, 21.237], [3.718, 0.501, 24.902], [3.636, 9.928, 21.269], [7.219, 9.632, 23.434], [0.22, 4.386, 23.451], [1.967, 3.269, 23.155], [3.664, 8.742, 19.569], [7.216, 2.941, 24.971], [8.966, 1.794, 24.54], [8.969, 3.272, 23.158], [10.056, 2.14, 18.146], [0.579, 2.22, 16.48], [5.847, 4.969, 19.217], [7.218, 8.196, 24.968], [1.963, 0.545, 22.95], [8.973, 5.8, 22.97], [8.966, 0.547, 22.951], [1.971, 8.516, 23.147], [0.185, 7.214, 20.945], [0.217, 2.94, 24.973], [5.468, 0.543, 22.95], [8.966, 4.467, 19.452], [3.719, 4.384, 23.444], [1.838, 0.708, 20.815], [0.198, 4.727, 21.301], [5.501, 6.132, 20.855], [3.721, 8.197, 24.966], [1.963, 6.174, 20.925], [7.161, 3.401, 19.624], [0.297, 3.569, 19.44], [1.866, 9.907, 19.294], [7.836, 1.446, 18.991], [5.47, 7.048, 24.546], [3.793, 7.209, 21.157], [3.888, 4.526, 21.176], [3.641, 1.898, 21.088], [7.216, 0.499, 24.906], [3.723, 5.752, 24.919], [7.54, 9.505, 17.475], [7.103, 7.287, 20.908], [9.227, 9.891, 19.307], [3.72, 9.632, 23.43], [7.203, 4.714, 21.321], [3.089, 6.151, 17.101], [7.22, 5.752, 24.924], [5.514, 9.817, 19.503], [8.97, 8.518, 23.156], [0.21, 9.982, 21.354], [8.968, 0.774, 20.837], [5.47, 3.268, 23.152], [0.228, 5.753, 24.927], [1.966, 1.794, 24.538], [3.962, 3.913, 18.056], [5.515, 0.826, 20.86], [7.402, 8.801, 19.472], [7.493, 4.102, 14.572], [0.221, 9.634, 23.432], [0.215, 0.499, 24.907], [8.972, 7.051, 24.552], [0.255, 8.388, 19.264], [7.219, 4.386, 23.449], [4.307, 0.2, 14.63], [3.717, 2.942, 24.968], [0.224, 8.197, 24.966], [7.356, 3.703, 17.46], [4.088, 4.814, 14.428], [8.396, 0.594, 17.346], [10.279, 2.315, 12.532], [2.045, 4.685, 19.588], [6.001, 5.965, 16.447], [9.073, 3.435, 13.504], [2.155, 0.901, 16.568], [0.802, 4.214, 17.354], [5.032, 7.234, 18.909], [7.48, 4.897, 16.192], [2.131, 2.245, 19.219], [2.957, 0.908, 12.471], [3.13, 10.042, 15.96], [7.421, 1.395, 16.238], [9.853, 3.049, 15.08], [1.432, 5.701, 14.909], [2.104, 2.976, 15.03], [8.924, 5.764, 16.357], [1.283, 5.953, 16.824], [3.561, 3.307, 19.689], [8.875, 7.364, 19.226], [4.731, 5.786, 17.78], [2.112, 7.435, 19.367], [0.453, 7.359, 17.493], [9.601, 4.932, 12.994], [1.166, 6.262, 11.496], [2.472, 4.436, 14.153], [0.117, 2.005, 20.789], [2.116, 8.928, 15.212]]}, "structure_after_r2SCAN": {"cell_angstrom": [10.5, 10.5, 30.0], "elements": "Si O O Si O O O O O O O O O O Si O O O O Si O Si O Si O O O Si O O Si O Si Si O O O O O Si O O Si Si Si Si Si O O O O O O Si Si O O O Si Si Si Si O O O O O O Si Si O O O O O Hf O O Hf Hf O O O Hf Hf O Hf O Hf O O Hf O O O O O O O O O O Hf Hf O Hf O Hf Hf Hf O O Hf O O O O O O O O Hf O O O O O O Hf O O Hf O Hf Hf O Hf O Hf Hf Hf O O O O O Mo O O O Mo O O O Mo O O Mo O O O O O Ti Mo O Ti O O O O Mo O O", "tags": "011000001100101101111111010100100110011011101011111001101100001100000110122221121212221222111222221221211121111121112211121121211222111122212122111111111111111111111111111111", "positions_angstrom": [[5.218, 5.362, 7.792], [3.824, 6.17, 11.289], [8.172, 3.802, 9.098], [4.324, 3.213, 5.903], [1.137, 1.319, 5.719], [6.629, 0.207, 5.922], [0.399, 10.289, 7.873], [4.559, 6.758, 7.233], [2.463, 4.867, 9.525], [4.141, 9.443, 17.417], [2.836, 3.386, 5.261], [2.194, 7.564, 6.449], [0.81, 8.104, 9.713], [7.838, 1.337, 8.039], [1.754, 3.458, 9.095], [9.559, 6.03, 9.826], [4.456, 1.588, 6.032], [9.095, 9.32, 9.641], [6.118, 6.963, 11.626], [10.119, 1.176, 11.44], [5.502, 5.507, 9.369], [4.435, 9.781, 9.179], [3.598, 0.176, 10.176], [6.345, 2.767, 11.736], [0.028, 6.51, 5.301], [9.457, 10.4, 12.146], [10.154, 7.907, 7.454], [0.034, 7.016, 10.671], [5.563, 3.87, 5.027], [4.366, 4.037, 7.326], [2.535, 1.075, 10.939], [4.326, 9.26, 6.081], [7.028, 4.199, 5.729], [9.481, 4.724, 8.882], [9.602, 7.801, 11.721], [3.38, 8.829, 8.445], [7.637, 2.713, 5.937], [5.47, 8.839, 9.956], [7.811, 2.966, 12.378], [1.472, 2.885, 5.998], [5.542, 1.662, 12.597], [7.348, 9.211, 11.696], [5.906, 8.583, 11.484], [0.607, 7.782, 6.131], [2.467, 5.36, 11.079], [0.201, 0.11, 6.252], [8.876, 9.172, 11.28], [5.649, 4.242, 11.64], [1.014, 0.576, 10.875], [10.23, 0.618, 16.355], [4.926, 9.468, 12.452], [1.792, 2.91, 7.589], [9.182, 0.542, 5.94], [5.339, 5.692, 10.973], [7.942, 2.213, 9.385], [9.522, 5.233, 7.35], [6.567, 2.136, 10.249], [2.494, 2.468, 10.125], [10.381, 8.952, 8.686], [7.81, 1.194, 6.437], [5.103, 0.162, 6.473], [3.623, 8.076, 7.02], [0.19, 3.745, 9.345], [9.185, 1.634, 10.219], [5.194, 0.178, 8.081], [0.514, 9.245, 5.417], [6.644, 5.122, 7.024], [0.252, 3.848, 5.525], [9.777, 5.136, 5.763], [4.53, 0.461, 13.01], [2.442, 4.222, 12.261], [8.309, 4.967, 5.041], [7.565, 2.255, 21.252], [5.79, 8.773, 23.169], [5.791, 6.054, 22.984], [2.293, 7.308, 24.566], [2.292, 6.054, 22.984], [5.622, 2.608, 19.532], [9.248, 6.244, 20.825], [5.788, 2.053, 24.558], [7.666, 10.163, 21.258], [4.038, 0.76, 24.922], [3.953, 10.175, 21.281], [7.539, 9.89, 23.455], [0.54, 4.645, 23.472], [2.287, 3.528, 23.176], [3.976, 8.944, 19.598], [7.536, 3.2, 24.992], [9.286, 2.053, 24.56], [9.289, 3.531, 23.179], [10.307, 2.354, 18.11], [0.839, 2.362, 16.451], [6.155, 5.173, 19.251], [7.539, 8.454, 24.988], [2.283, 0.804, 22.971], [9.294, 6.059, 22.99], [9.286, 0.806, 22.971], [2.292, 8.775, 23.168], [0.503, 7.447, 20.935], [0.537, 3.199, 24.993], [5.788, 0.802, 22.97], [9.276, 4.676, 19.472], [4.039, 4.643, 23.464], [2.144, 0.927, 20.827], [0.517, 4.966, 21.301], [5.821, 6.36, 20.874], [4.041, 8.456, 24.987], [2.278, 6.388, 20.933], [7.462, 3.613, 19.663], [0.602, 3.783, 19.419], [2.175, 10.102, 19.323], [8.144, 1.643, 19.043], [5.79, 7.306, 24.567], [4.104, 7.447, 21.18], [4.19, 4.77, 21.185], [3.949, 2.144, 21.108], [7.536, 0.758, 24.927], [4.043, 6.011, 24.939], [7.848, 9.725, 17.514], [7.422, 7.514, 20.916], [9.571, 10.098, 19.328], [4.04, 9.891, 23.451], [7.519, 4.952, 21.343], [3.399, 6.327, 17.059], [7.54, 6.011, 24.945], [5.835, 10.001, 19.538], [9.29, 8.777, 23.177], [0.527, 10.25, 21.393], [9.29, 0.998, 20.868], [5.79, 3.527, 23.173], [0.548, 6.012, 24.948], [2.286, 2.053, 24.559], [4.287, 4.1, 18.078], [5.842, 1.036, 20.877], [7.74, 9.025, 19.498], [7.674, 4.204, 14.581], [0.541, 9.893, 23.453], [0.535, 0.758, 24.928], [9.292, 7.31, 24.573], [0.577, 8.559, 19.221], [7.539, 4.645, 23.47], [4.471, 0.31, 14.632], [4.037, 3.2, 24.988], [0.544, 8.456, 24.986], [7.669, 3.892, 17.498], [4.341, 4.803, 14.376], [8.718, 0.809, 17.391], [10.351, 2.375, 12.495], [2.357, 4.886, 19.596], [6.269, 6.113, 16.447], [9.217, 3.541, 13.505], [2.427, 1.061, 16.646], [1.13, 4.381, 17.322], [5.306, 7.406, 18.926], [7.734, 5.039, 16.188], [2.442, 2.454, 19.227], [3.076, 1.003, 12.471], [3.365, 10.183, 16.029], [7.743, 1.614, 16.285], [10.053, 3.144, 15.05], [1.744, 5.792, 14.856], [2.302, 3.012, 14.939], [9.162, 5.936, 16.279], [1.615, 6.104, 16.781], [3.865, 3.517, 19.724], [9.193, 7.568, 19.221], [5.02, 5.955, 17.809], [2.431, 7.624, 19.355], [0.763, 7.486, 17.473], [9.785, 5.028, 13.004], [1.203, 6.255, 11.437], [2.712, 4.485, 14.098], [0.415, 2.239, 20.757], [2.31, 9.056, 15.358]]}, "run_times": ["melt and quench of 2 cells with the learned potential PET-MAD, 64 runs (174 atoms): 2,381 to 6,620 s each on 4 vCPUs (AMD EPYC, Intel Xeon).", "r²SCAN relaxation, 127 runs (174 atoms): 99 to 1,526 s each on 16 vCPUs (AMD EPYC, Intel Xeon).", "HSE06 single point, 4 runs (174 atoms): 614 to 946 s each on 16 vCPUs (AMD EPYC, Intel Xeon)."]}